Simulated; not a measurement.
{"material": "amorphous SiO₂/largely crystalline HfO₂ with an oxide layer of 75% Zr and 25% Lu", "family": "dipole layers between amorphous silica and largely crystalline hafnia", "design": {"dopant": "Zr", "codopant": "Lu", "share": 25}, "added_cations_1e14_per_cm2": {"Lu": 1.81, "Zr": 5.44}, "method": "Learned potentials made this structure. NEP89 quenched the two films, and PET-MAD relaxed them, and then, with every mass set to 25 u, melted the middle of the stack at 5000 K, held it at 3200 K for 4.5 ps, cooled it to 1400 K in 9 ps and then to 100 K, and relaxed it. r²SCAN at 500 eV (PAW, Γ point, dipole correction) then relaxed it for up to 12 steps, towards 0.12 eV/Å. Atoms tagged 0 stayed where the potentials put them, and those tagged 2 moved as one body. The undoped stacks' and crystalline oxides' values were calculated beforehand in the DFT code, with the same PAW files. A threshold shift is the vacuum step of a blank, which is the same stack with a layer of HfO₂, less this stack's.", "check_against_measurements": "This method missed its check: for six elements, differences between mean shifts were 0.32 V off, where 0.25 was allowed and predicting no change gives 0.44. That supports a large change's direction, and not its size. The other quantities are unchecked. No measured shift was compared for Lu. No measured shift was compared for Zr.", "limits": "There is no silicon channel, gate metal or fixed charge, and the layer was put at the interface by hand. The potentials have no explicit long-range electrostatics. PET-MAD's energies favour large dipoles more than r²SCAN's do, so it probably exaggerates differences between layers. The slab's free faces can set its gap. The melt's height is fixed by an assumed volume for each oxide, which the added thickness mostly repeats.", "note": "This is one small glass. Its step scatters from glass to glass by 0.6 to 1.2 V, depending on the layer, so only the mean of many is a prediction. A state's shares are as the DFT code divides it among the atoms, and another division would give other shares.", "zero_of_the_shifts": "The blank only adds HfO₂ to HfO₂, which should shift nothing, yet its vacuum step lies 0.26 ± 0.05 V from that of the stack with no layer, for an unknown cause. So the zero of these shifts is unsure by about that much, and those from the blank were mostly more negative than the measured ones. This layer's mean shift is negative from the blank and positive from the stack with no layer, so the calculation doesn't show which way it moves a threshold.", "threshold_shift_of_all_cells_V": {"mean": -0.093, "standard_error": 0.061, "cells": 127, "mean_from_the_stack_with_no_layer": 0.165}, "r2SCAN": {"vacuum_step_hafnia_less_silica_eV": -0.936, "slab_gap_eV": 4.327, "highest_filled_state_shares": {"O": 0.94, "Si": 0.02, "Hf": 0.02, "Zr": 0.01, "Lu": 0.01}, "lowest_empty_state_shares": {"O": 0.39, "Si": 0.0, "Hf": 0.61, "Zr": 0.0, "Lu": 0.0}, "threshold_shift_V": 0.202, "largest_force_left_eV_per_angstrom": 0.069, "dopants": {"Lu": {"effective_coordination_number": 4.92, "oxygen_bond_angstrom": 2.157, "share_of_its_oxygens_on_Si": 0.6, "share_of_its_oxygens_on_Hf": 0.6}, "Zr": {"effective_coordination_number": 4.51, "oxygen_bond_angstrom": 2.029, "share_of_its_oxygens_on_Si": 0.42, "share_of_its_oxygens_on_Hf": 0.5}}, "Si_O_Si_bridges": 39, "oxygens_on_one_Si": 18, "O_O_bonds": 0}, "structure_from_the_learned_potentials": {"cell_angstrom": [10.5, 10.5, 29.0], "elements": "O O Si O O O O O O O Si O O O Si Si O O Si Si O O Si Si O O Si O Si Si O Si Si Si Si Si O Si Si O Si O Si O O O O O Si O O O O O O Si O O O O O O O Si O O Si O O O O O O Hf Hf Hf O O O Hf O O O O O Hf O O O Hf Hf Hf O O O Hf O O O O O Hf O O O O O O O Hf O O O O Hf O Hf O O Hf Hf O O O Hf O O O O O Hf O Hf Hf Hf Hf O Hf O O O Hf O Hf O O Zr Zr O O O Zr O O O Zr Zr Lu O O O O O Zr O O Lu", "tags": "10100010110100101111011010000011100011111111101011110000100000100001011122112221211122111112122221211212212122121111121221112222222111121112222111111111111111111111111", "positions_angstrom": [[8.611, 8.74, 9.964], [10.096, 2.97, 5.97], [2.063, 0.332, 11.008], [10.276, 7.886, 8.094], [8.275, 9.634, 7.45], [0.673, 5.413, 7.212], [8.344, 5.233, 10.141], [6.567, 9.819, 5.305], [1.303, 6.304, 9.632], [10.488, 8.538, 11.826], [7.968, 6.648, 6.319], [8.063, 7.931, 12.552], [10.433, 0.871, 7.515], [6.603, 4.826, 8.312], [7.736, 6.888, 13.738], [10.237, 1.318, 5.96], [9.326, 7.701, 16.507], [0.544, 1.735, 14.349], [1.691, 1.87, 13.244], [1.542, 4.978, 10.561], [8.426, 7.992, 5.464], [7.86, 2.108, 14.257], [5.332, 5.563, 12.27], [3.906, 7.888, 7.87], [1.849, 5.769, 11.949], [9.047, 0.356, 5.336], [1.273, 0.52, 8.346], [5.052, 3.951, 6.49], [8.095, 9.594, 5.838], [8.754, 8.41, 8.402], [8.591, 2.686, 10.722], [5.198, 7.978, 10.645], [3.089, 2.549, 9.533], [2.573, 0.771, 5.806], [4.541, 2.48, 6.941], [5.128, 10.182, 5.971], [3.317, 1.377, 10.664], [2.197, 8.278, 15.528], [8.949, 8.894, 11.58], [6.856, 7.445, 15.008], [6.775, 5.485, 9.811], [5.558, 9.296, 11.459], [10.079, 9.142, 16.485], [2.786, 4.047, 10.081], [2.89, 9.674, 11.755], [2.347, 10.496, 7.242], [1.021, 1.16, 11.898], [4.578, 6.407, 7.721], [9.273, 3.9, 9.954], [5.537, 0.218, 14.394], [6.389, 7.066, 9.998], [0.193, 4.154, 10.689], [7.896, 7.128, 7.888], [5.435, 1.147, 6.652], [3.135, 2.264, 6.145], [9.962, 4.317, 6.933], [5.984, 1.684, 11.981], [4.354, 2.448, 8.547], [2.32, 7.533, 7.631], [6.473, 6.124, 5.962], [8.878, 5.3, 6.209], [1.109, 0.936, 5.125], [4.137, 8.325, 9.426], [0.96, 6.769, 8.106], [9.624, 3.639, 8.38], [4.681, 8.892, 6.856], [5.628, 5.337, 7.113], [1.74, 2.031, 8.806], [3.78, 10.468, 5.047], [8.563, 10.4, 12.001], [3.112, 1.18, 13.509], [1.306, 10.166, 9.705], [5.728, 5.612, 21.943], [6.983, 2.11, 23.524], [8.56, 3.871, 18.308], [5.411, 2.131, 19.676], [8.452, 5.614, 22.129], [5.729, 2.111, 21.942], [5.691, 0.361, 23.899], [3.532, 7.306, 18.025], [5.69, 7.367, 23.898], [9.661, 3.717, 16.416], [4.367, 4.906, 13.366], [5.023, 5.703, 18.027], [0.436, 3.863, 23.891], [9.568, 7.362, 22.417], [2.44, 6.31, 19.347], [10.094, 7.462, 20.154], [9.638, 3.845, 20.209], [3.08, 0.213, 17.969], [8.148, 0.397, 18.115], [6.986, 9.109, 23.524], [6.902, 0.696, 19.634], [3.204, 2.113, 22.138], [5.732, 9.107, 21.941], [9.566, 3.862, 22.416], [0.437, 0.362, 23.891], [7.82, 5.544, 17.104], [8.453, 9.111, 22.13], [4.78, 9.101, 18.046], [7.586, 6.193, 19.647], [4.316, 7.365, 22.429], [10.113, 5.596, 18.196], [8.133, 7.36, 23.947], [2.878, 3.862, 23.951], [3.252, 9.45, 16.001], [5.69, 3.865, 23.899], [1.645, 1.273, 17.036], [8.131, 3.862, 23.943], [1.728, 9.111, 23.524], [1.673, 3.631, 19.517], [0.436, 7.362, 23.891], [2.364, 7.48, 14.078], [1.931, 3.434, 12.991], [5.764, 5.43, 19.847], [4.494, 1.625, 17.986], [0.509, 2.104, 19.855], [0.479, 5.606, 21.935], [1.248, 5.017, 15.285], [1.73, 5.61, 23.523], [6.985, 5.612, 23.524], [2.361, 8.903, 18.778], [4.479, 0.292, 20.301], [4.509, 3.85, 20.361], [9.567, 0.363, 22.418], [3.201, 9.115, 22.138], [2.877, 0.363, 23.953], [3.202, 5.614, 22.137], [0.476, 2.11, 21.936], [8.133, 0.361, 23.946], [4.317, 0.363, 22.43], [9.691, 1.965, 18.323], [8.767, 7.265, 18.57], [0.729, 9.33, 19.865], [5.791, 9.275, 19.79], [4.318, 3.865, 22.427], [4.88, 7.41, 20.174], [2.445, 5.129, 13.766], [5.7, 3.761, 15.676], [0.478, 9.108, 21.936], [8.449, 2.111, 22.13], [1.73, 2.112, 23.523], [2.876, 7.362, 23.952], [0.85, 5.377, 19.818], [4.531, 7.086, 16.095], [7.563, 2.282, 17.282], [5.968, 5.644, 16.173], [10.029, 5.654, 15.964], [0.771, 9.103, 15.418], [1.94, 7.208, 16.717], [6.756, 0.033, 16.709], [7.892, 1.685, 12.294], [6.718, 5.803, 13.063], [9.824, 0.288, 20.331], [9.354, 0.086, 16.22], [4.711, 0.332, 12.577], [6.466, 1.876, 15.611], [5.49, 9.061, 15.824], [4.5, 6.919, 11.727], [10.128, 9.31, 18.14], [1.834, 0.622, 19.629], [6.814, 3.662, 19.319], [7.549, 8.88, 18.758], [10.49, 1.853, 16.195], [9.037, 6.087, 14.283], [5.782, 4.757, 10.908], [1.851, 7.894, 12.055]]}, "structure_after_r2SCAN": {"cell_angstrom": [10.5, 10.5, 29.0], "elements": "O O Si O O O O O O O Si O O O Si Si O O Si Si O O Si Si O O Si O Si Si O Si Si Si Si Si O Si Si O Si O Si O O O O O Si O O O O O O Si O O O O O O O Si O O Si O O O O O O Hf Hf Hf O O O Hf O O O O O Hf O O O Hf Hf Hf O O O Hf O O O O O Hf O O O O O O O Hf O O O O Hf O Hf O O Hf Hf O O O Hf O O O O O Hf O Hf Hf Hf Hf O Hf O O O Hf O Hf O O Zr Zr O O O Zr O O O Zr Zr Lu O O O O O Zr O O Lu", "tags": "10100010110100101111011010000011100011111111101011110000100000100001011122112221211122111112122221211212212122121111121221112222222111121112222111111111111111111111111", "positions_angstrom": [[8.601, 8.679, 9.972], [10.096, 2.97, 5.97], [2.11, 0.258, 10.978], [10.276, 7.886, 8.094], [8.275, 9.634, 7.45], [0.673, 5.413, 7.212], [8.289, 5.118, 10.191], [6.567, 9.819, 5.305], [1.316, 6.275, 9.636], [10.57, 8.424, 11.728], [7.968, 6.648, 6.319], [8.199, 7.761, 12.585], [10.433, 0.871, 7.515], [6.603, 4.826, 8.312], [7.769, 6.6, 13.622], [10.237, 1.318, 5.96], [9.334, 7.198, 16.373], [0.575, 1.571, 14.286], [1.732, 1.774, 13.205], [1.524, 4.914, 10.546], [8.426, 7.992, 5.464], [7.923, 1.732, 14.323], [5.27, 5.443, 12.177], [3.906, 7.888, 7.87], [1.843, 5.638, 11.952], [9.047, 0.356, 5.336], [1.273, 0.52, 8.346], [5.052, 3.951, 6.49], [8.095, 9.594, 5.838], [8.754, 8.41, 8.402], [8.618, 2.568, 10.722], [5.198, 7.898, 10.635], [3.093, 2.516, 9.535], [2.573, 0.771, 5.806], [4.541, 2.48, 6.941], [5.128, 10.182, 5.971], [3.348, 1.32, 10.63], [2.199, 7.948, 15.444], [9.013, 8.754, 11.578], [6.867, 7.047, 14.915], [6.738, 5.399, 9.826], [5.602, 9.19, 11.461], [10.057, 8.654, 16.372], [2.781, 4.014, 10.06], [2.933, 9.602, 11.728], [2.347, 10.496, 7.242], [1.061, 1.077, 11.856], [4.578, 6.407, 7.721], [9.252, 3.817, 9.964], [5.503, -0.145, 14.386], [6.388, 6.984, 10.015], [0.173, 4.105, 10.675], [7.896, 7.128, 7.888], [5.435, 1.147, 6.652], [3.135, 2.264, 6.145], [9.962, 4.317, 6.933], [6.058, 1.55, 12.073], [4.354, 2.448, 8.547], [2.32, 7.533, 7.631], [6.473, 6.124, 5.962], [8.878, 5.3, 6.209], [1.109, 0.936, 5.125], [4.141, 8.298, 9.429], [0.96, 6.769, 8.106], [9.624, 3.639, 8.38], [4.681, 8.892, 6.856], [5.628, 5.337, 7.113], [1.736, 2.021, 8.806], [3.78, 10.468, 5.047], [8.624, 10.248, 12.034], [3.154, 1.085, 13.492], [1.347, 10.118, 9.67], [5.728, 5.055, 21.811], [6.983, 1.553, 23.393], [8.541, 3.374, 18.231], [5.426, 1.597, 19.553], [8.451, 5.057, 21.998], [5.728, 1.554, 21.811], [5.691, -0.196, 23.768], [3.538, 6.8, 17.917], [5.689, 6.81, 23.767], [9.62, 3.202, 16.333], [4.406, 4.796, 13.355], [5.04, 5.208, 17.891], [0.436, 3.306, 23.759], [9.567, 6.806, 22.286], [2.408, 5.785, 19.193], [10.087, 6.917, 20.032], [9.632, 3.308, 20.089], [3.076, -0.272, 17.886], [8.164, -0.128, 18.07], [6.985, 8.552, 23.393], [6.89, 0.14, 19.563], [3.203, 1.556, 22.007], [5.731, 8.55, 21.809], [9.565, 3.305, 22.285], [0.437, -0.195, 23.76], [7.807, 5.052, 16.956], [8.453, 8.554, 21.999], [4.802, 8.56, 17.926], [7.601, 5.597, 19.485], [4.315, 6.808, 22.297], [10.104, 5.084, 18.06], [8.132, 6.804, 23.816], [2.877, 3.306, 23.819], [3.258, 9.099, 15.919], [5.689, 3.308, 23.768], [1.596, 0.763, 16.972], [8.13, 3.306, 23.811], [1.728, 8.554, 23.393], [1.657, 3.104, 19.39], [0.435, 6.805, 23.76], [2.408, 7.246, 13.964], [1.986, 3.323, 12.924], [5.748, 4.887, 19.722], [4.521, 1.11, 17.845], [0.512, 1.571, 19.723], [0.479, 5.05, 21.803], [1.2, 4.709, 15.209], [1.729, 5.053, 23.391], [6.984, 5.056, 23.392], [2.392, 8.397, 18.689], [4.458, -0.249, 20.153], [4.496, 3.304, 20.225], [9.566, -0.194, 22.287], [3.2, 8.558, 22.007], [2.876, -0.194, 23.822], [3.201, 5.057, 22.005], [0.476, 1.553, 21.805], [8.132, -0.196, 23.814], [4.317, -0.194, 22.298], [9.682, 1.446, 18.212], [8.763, 6.732, 18.452], [0.736, 8.787, 19.743], [5.784, 8.739, 19.672], [4.317, 3.308, 22.296], [4.865, 6.864, 20.056], [2.462, 5.006, 13.768], [5.687, 3.296, 15.59], [0.478, 8.551, 21.805], [8.449, 1.555, 21.999], [1.73, 1.555, 23.391], [2.875, 6.806, 23.82], [0.835, 4.846, 19.681], [4.5, 6.612, 15.956], [7.522, 1.772, 17.285], [5.948, 5.181, 16.04], [9.908, 5.13, 15.82], [0.758, 8.722, 15.317], [1.978, 6.845, 16.593], [6.77, -0.475, 16.658], [7.976, 1.534, 12.331], [6.743, 5.665, 12.779], [9.808, -0.262, 20.192], [9.309, -0.417, 16.122], [4.737, 0.204, 12.585], [6.458, 1.414, 15.605], [5.492, 8.618, 15.741], [4.444, 6.833, 11.681], [10.145, 8.786, 18.018], [1.822, 0.085, 19.541], [6.807, 3.133, 19.253], [7.559, 8.341, 18.685], [10.448, 1.345, 16.102], [8.984, 5.644, 14.11], [5.635, 4.645, 10.789], [1.945, 7.757, 11.907]]}, "run_times": ["melt and quench of 2 cells with the learned potential PET-MAD, 64 runs (167 atoms): 2,313 to 8,141 s each on 4 vCPUs (AMD EPYC, Intel Xeon).", "r²SCAN relaxation, 128 runs (167 atoms): 123 to 738 s each on 16 vCPUs (AMD EPYC, Intel Xeon).", "HSE06 single point, 4 runs (167 atoms): 659 to 696 s each on 16 vCPUs (AMD EPYC)."]}